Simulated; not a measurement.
{"material": "ZnO with Na on 8.33% of the cation sites and Sc on 8.33% of the cation sites, stress-free", "wanted": "its permittivity, stiffness and piezoelectric constants", "series": ["ZnO with 4 Na on cation sites and 4 X on cation sites, in a cell of 48 formula units, stress-free: the element X changes", "ZnO with n Na on cation sites and n Sc on cation sites, in a cell of 48 formula units, stress-free: the number n changes"], "method": "Plane-wave PAW DFT in our DFT code, at 0 K, in a neutral periodic cell of 48 formula units, Zn40Na4Sc4O48, with a smooth cutoff centred at 570 eV (510 in HSE06). Structures were searched with the learned potential PET-MAD, and relaxed on the forces of r²SCAN+rVV10. The cations are in one fixed quasi-random arrangement. The cell's a and c are relaxed, and it keeps its hexagonal shape. Values in r²SCAN, PBEsol, LDA and HSE06 are each relaxed again in that functional, on its own lattice. Gaps are between the last filled and the first empty level on four k-points that include Γ, after a search for lower electronic states. Optical permittivities and Born charges are by perturbation theory, on k-points that our DFT code refines. The ions' harmonic response, the stiffness and the Berry phases are by finite differences on a shifted 2×2×2 k-mesh, and in HSE06 on those four points.", "definitions": "Permittivities are relative and at fixed strain, stiffnesses are at fixed field, and piezoelectric constants are the proper ones. All are those of one domain, with no part from moving walls, hopping defects or a change of phase. Axis 3 is c, from a cation to the anion that it bonds along c, and the tensors are averaged about it. d33f = e33/C33 and e31f = e31 − e33·C13/C33 are a clamped film's, kt² = e33²/(e33² + ε₀·ε33·C33), and the sound speed is the longitudinal one at open circuit. The effective polar frequency is that at which one vibration with all the Born charges' strength would give the ions' part of the permittivity. The shifts are means along axis 3, for a field or a strain along it, and linearity is tested only there. Coordinations are Hoppe's effective ones.", "known_errors": ["Mean errors of r²SCAN+rVV10 against measurements at room temperature, with marks that were set beforehand: undoped wurtzites' stiffness, 5% on 15 values (mark 10%); undoped wurtzites' piezoelectric constants, 17% on 6 values (mark 20%); undoped wurtzites' static permittivity, 8% on 5 values (mark 15%); d33 in wurtzite alloys other than AlScN, 57% on 4 values (mark 30%), which misses; their gain in d33, 37% on 6 changes with doping (mark 50%); wurtzites' optical permittivity, 12% on 11 values (mark 10%) and 37% on 5 changes with doping (mark 50%), which misses.", "For ZnO and its alloys alone, the sizes were off by these amounts: static permittivity +12 to +18% (2 values); constants e +9 to +43% (3 values); constants d +71 to +122% (2 values); stiffness −19 to +14% (5 values); optical permittivity +13 to +20% (7 values).", "Most alloys' measured values are films' or resonators', and laboratories differ by up to about half, so that error may not all be the method's. Strained films, GaN's piezoelectric constants and hosts other than AlN, GaN and ZnO weren't checked against measurements.", "Against denser k-meshes, in three alloys, the semilocal permittivities, stiffnesses and e33 moved by 0.2% at most, and the shears' e by under 2%.", "In 8 polar cells VASP, along our DFT code's patterns of shifts, differed on average by 12.6% in the ions' part of ε33, 1.2% in e33 and 0.3% in C33.", "In 12 nitride alloys, the standard deviation between two or three quasi-random arrangements was 0 to 8% in e33, 1 to 12% in d33f and 0 to 5% in ε33."], "phases": {"wurtzite": {"static_permittivity_33": {"r²SCAN+rVV10": 10.21, "r²SCAN": 10.34, "PBEsol": 11.22, "LDA": 10.56, "HSE06": 9.93}, "static_permittivity_11": {"r²SCAN+rVV10": 8.58, "r²SCAN": 8.68, "PBEsol": 9.54, "LDA": 9.0, "HSE06": 8.21}, "optical_permittivity_33": {"r²SCAN+rVV10": 4.15, "r²SCAN": 4.11, "PBEsol": 4.76, "LDA": 4.65, "HSE06": 3.64}, "optical_permittivity_11": {"r²SCAN+rVV10": 4.1, "r²SCAN": 4.06, "PBEsol": 4.7, "LDA": 4.59, "HSE06": 3.58}, "e33_C_per_m2": {"r²SCAN+rVV10": 1.5, "r²SCAN": 1.39, "PBEsol": 1.33, "LDA": 1.44, "HSE06": 1.25}, "e31_C_per_m2": {"r²SCAN+rVV10": -0.63, "r²SCAN": -0.59, "PBEsol": -0.59, "LDA": -0.64, "HSE06": -0.54}, "e15_C_per_m2": {"r²SCAN+rVV10": -0.46, "r²SCAN": -0.43, "PBEsol": -0.43, "LDA": -0.46, "HSE06": -0.38}, "d33_pm_per_V": {"r²SCAN+rVV10": 21.1, "r²SCAN": 18.3, "PBEsol": 17.4, "LDA": 18.3, "HSE06": 14.9}, "d31_pm_per_V": {"r²SCAN+rVV10": -9.2, "r²SCAN": -8.0, "PBEsol": -7.8, "LDA": -8.2, "HSE06": -6.4}, "d15_pm_per_V": {"r²SCAN+rVV10": -12.9, "r²SCAN": -11.7, "PBEsol": -12.4, "LDA": -13.0, "HSE06": -9.3}, "d33f_pm_per_V": {"r²SCAN+rVV10": 9.16, "r²SCAN": 8.46, "PBEsol": 8.11, "LDA": 8.08, "HSE06": 7.56}, "e31f_C_per_m2": {"r²SCAN+rVV10": -1.6, "r²SCAN": -1.45, "PBEsol": -1.38, "LDA": -1.54, "HSE06": -1.25}, "thickness_coupling_kt2_percent": {"r²SCAN+rVV10": 13.2, "r²SCAN": 11.4, "PBEsol": 9.8, "LDA": 11.1, "HSE06": 9.7}, "C33_GPa": {"r²SCAN+rVV10": 163, "r²SCAN": 165, "PBEsol": 164, "LDA": 178, "HSE06": 166}, "C11_GPa": {"r²SCAN+rVV10": 189, "r²SCAN": 188, "PBEsol": 181, "LDA": 198, "HSE06": 190}, "C12_GPa": {"r²SCAN+rVV10": 123, "r²SCAN": 118, "PBEsol": 113, "LDA": 127, "HSE06": 111}, "C13_GPa": {"r²SCAN+rVV10": 106, "r²SCAN": 101, "PBEsol": 98, "LDA": 111, "HSE06": 94}, "C44_GPa": {"r²SCAN+rVV10": 35, "r²SCAN": 37, "PBEsol": 34, "LDA": 36, "HSE06": 41}, "sound_speed_along_c_km_per_s": {"r²SCAN+rVV10": 6.0, "r²SCAN": 6.0, "PBEsol": 5.92, "LDA": 6.09, "HSE06": 5.99}, "gap_eV": {"r²SCAN+rVV10": 1.37, "r²SCAN": 1.41, "PBEsol": 0.9, "LDA": 0.98, "HSE06": 2.63}, "lattice_constants_A": {"r²SCAN+rVV10": [3.285, 5.177], "r²SCAN": [3.294, 5.199], "PBEsol": [3.286, 5.205], "LDA": [3.245, 5.137], "HSE06": [3.306, 5.219]}, "what_explains_them_in_r²SCAN+rVV10": {"c_over_a": 1.576, "mean_u": 0.3881, "least_and_most_buckling_of_a_column_A": [0.32, 0.65], "volume_per_cation_site_A3": 24.19, "density_g_per_cm3": 5.226, "by_element": {"Zn": {"coordination": 3.9, "bond_A": 1.967, "bader_charge_e": 1.28, "born_charge_11_33_e": [2.06, 2.09], "shift_against_O_pm_per_MV_per_cm": 0.37, "shift_against_O_pm_per_percent_of_strain": 1.32}, "Na": {"coordination": 3.9, "bond_A": 2.209, "bader_charge_e": 0.86, "born_charge_11_33_e": [1.01, 1.09], "shift_against_O_pm_per_MV_per_cm": 0.3, "shift_against_O_pm_per_percent_of_strain": 2.2}, "Sc": {"coordination": 4.1, "bond_A": 2.003, "bader_charge_e": 2.03, "born_charge_11_33_e": [3.22, 3.47], "shift_against_O_pm_per_MV_per_cm": 0.51, "shift_against_O_pm_per_percent_of_strain": 2.28}, "O": {"coordination": 3.8, "bond_A": 1.979, "bader_charge_e": -1.31, "born_charge_11_33_e": [-2.07, -2.12]}}, "largest_shear_stress_that_the_held_shape_leaves_GPa": 0.3, "effective_polar_frequency_11_33_per_cm": [399, 352], "ions'_part_of_the_permittivity_33": {"linear": 6.06, "between fields of ±1 MV/cm": 6.06}, "with_the_ions_clamped": {"e33_C_per_m2": -0.59, "C33_GPa": 280}, "ions'_part_of_e33_C_per_m2": {"linear": 2.09, "between strains of ±0.5%": 2.09}}}}, "changes": {"from": "ZnO, stress-free", "the wurtzite phase's static permittivity along c": {"r²SCAN+rVV10": 0.69, "r²SCAN": 0.69, "PBEsol": 0.36, "LDA": 0.45, "HSE06": 0.89, "methods_agree_on_the_sign": "yes"}, "the wurtzite phase's e33, in C/m²": {"r²SCAN+rVV10": 0.17, "r²SCAN": 0.13, "PBEsol": 0.08, "LDA": 0.12, "HSE06": 0.09, "methods_agree_on_the_sign": "yes"}, "the wurtzite phase's d33 with its plane clamped, in pm/V": {"r²SCAN+rVV10": 3.21, "r²SCAN": 2.75, "PBEsol": 2.36, "LDA": 2.57, "HSE06": 2.26, "methods_agree_on_the_sign": "yes"}, "the wurtzite phase's thickness coupling kt², in %": {"r²SCAN+rVV10": 4.6, "r²SCAN": 3.6, "PBEsol": 2.9, "LDA": 3.6, "HSE06": 2.6, "methods_agree_on_the_sign": "yes"}, "the wurtzite phase's C33, in GPa": {"r²SCAN+rVV10": -60, "r²SCAN": -56, "PBEsol": -53, "LDA": -61, "HSE06": -53, "methods_agree_on_the_sign": "yes"}}, "r²SCAN+rVV10_structure_of_the_wurtzite_phase": {"cell_A": [[9.856, 0.0, 0.0], [0.0, 11.38, 0.0], [0.0, 0.0, 10.353]], "fractional_positions": {"Zn": "0.9991 0.0009 0.9965; 0.1668 0.2463 0.9949; 0.0030 0.1623 0.2519; 0.1616 0.4063 0.2524; 0.9998 0.9986 0.5013; 0.1646 0.2468 0.5047; 0.9994 0.1659 0.7492; 0.1683 0.4138 0.7489; 0.0065 0.5013 0.9958; 0.1573 0.7579 0.9970; 0.9996 0.6699 0.2587; 0.1641 0.9257 0.2511; 0.9944 0.4999 0.5122; 0.1631 0.7549 0.5046; 0.0004 0.6668 0.7486; 0.1647 0.9183 0.7482; 0.3331 0.0000 0.9935; 0.5010 0.2491 0.9984; 0.3328 0.1680 0.2456; 0.5035 0.4068 0.2488; 0.5019 0.2464 0.4999; 0.3352 0.1626 0.7492; 0.3293 0.4912 0.0102; 0.5021 0.7524 0.9940; 0.5012 0.9294 0.2521; 0.4993 0.7542 0.5066; 0.4977 0.9171 0.7464; 0.8337 0.2455 0.9951; 0.6667 0.1593 0.2513; 0.6677 0.9980 0.5022; 0.8333 0.2454 0.5054; 0.6650 0.1657 0.7470; 0.8350 0.4142 0.7602; 0.6649 0.4984 0.9923; 0.8390 0.7516 0.9942; 0.8358 0.9232 0.2521; 0.6723 0.4991 0.5137; 0.8364 0.7535 0.5072; 0.6701 0.6698 0.7524; 0.8357 0.9174 0.7494", "Na": "0.3338 0.0069 0.4956; 0.4987 0.4133 0.7549; 0.3311 0.6672 0.7709; 0.6661 0.0013 0.9880", "Sc": "0.3260 0.6721 0.2226; 0.3306 0.4986 0.4879; 0.8375 0.4124 0.2450; 0.6706 0.6740 0.2515", "O": "0.9985 0.0026 0.1885; 0.1624 0.2486 0.1868; 0.9989 0.1672 0.4419; 0.1540 0.4165 0.4416; 0.9986 0.0036 0.6905; 0.1656 0.2482 0.6948; 0.0000 0.1676 0.9413; 0.1683 0.4151 0.9436; 0.0034 0.5026 0.1935; 0.1538 0.7569 0.1941; 0.9967 0.6616 0.4458; 0.1507 0.9102 0.4344; 0.9994 0.4975 0.7002; 0.1532 0.7563 0.6898; 0.0027 0.6636 0.9428; 0.1648 0.9184 0.9436; 0.3321 0.0015 0.1903; 0.5051 0.2463 0.1925; 0.3310 0.1943 0.4292; 0.5106 0.4203 0.4416; 0.3300 0.9984 0.7070; 0.4988 0.2336 0.6839; 0.3341 0.1685 0.9448; 0.4969 0.4198 0.9714; 0.3311 0.4944 0.2172; 0.5036 0.7552 0.1957; 0.3322 0.6705 0.4264; 0.5161 0.9082 0.4361; 0.3167 0.4960 0.6704; 0.5132 0.7522 0.6904; 0.3280 0.6631 0.0050; 0.4828 0.9063 0.9359; 0.6705 0.9984 0.2002; 0.8351 0.2466 0.1922; 0.6703 0.1665 0.4421; 0.8342 0.4144 0.4374; 0.6699 0.9988 0.6936; 0.8353 0.2526 0.6937; 0.6671 0.1869 0.9332; 0.8369 0.4186 0.9575; 0.6691 0.5031 0.1977; 0.8381 0.7516 0.1922; 0.6712 0.6635 0.4411; 0.8346 0.9146 0.4426; 0.6855 0.5072 0.6973; 0.8356 0.7503 0.6945; 0.6686 0.6662 0.9524; 0.8508 0.9081 0.9357"}}, "run_times": ["one phase's search with PET-MAD, and its r²SCAN+rVV10 relaxations in our DFT code, 2 runs (96 atoms): 147 to 196 s each on 8 vCPUs (AMD EPYC, Intel Xeon).", "r²SCAN+rVV10 relaxations and responses to fields and strains, for 1 phase, in our DFT code (96 atoms): 5,673 s on 16 vCPUs (Intel Xeon).", "the phases relaxed again in r²SCAN, in our DFT code, with steps from PET-MAD (96 atoms): 90 s on 8 vCPUs (Intel Xeon).", "r²SCAN relaxations and responses to fields and strains, for 1 phase, in our DFT code (96 atoms): 6,273 s on 16 vCPUs (Intel Xeon).", "the phases relaxed again in PBEsol, in our DFT code, with steps from PET-MAD (96 atoms): 94 s on 8 vCPUs (Intel Xeon).", "PBEsol relaxations and responses to fields and strains, for 1 phase, in our DFT code (96 atoms): 7,854 s on 16 vCPUs (Intel Xeon).", "the phases relaxed again in LDA, in our DFT code, with steps from PET-MAD (96 atoms): 102 s on 8 vCPUs (Intel Xeon).", "LDA relaxations and responses to fields and strains, for 1 phase, in our DFT code (96 atoms): 2,543 s on 16 vCPUs (AMD EPYC).", "HSE06 relaxations and responses to fields and strains, for 1 phase, in our DFT code (96 atoms): 227 s on one H100."]}